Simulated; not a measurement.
{"formula": "SnF4", "space_group": "I4/mmm", "property": "Bader charges", "method": {"name": "r²SCAN+rVV10, with Bader's analysis of the density", "program": "our DFT code", "known_error": "In our tests on over 100 crystals, our DFT code's and VASP's mean charges of an element differed by 0.01 e in the median, and by about 0.3 e at most, in perchlorates, where our DFT code's match a calculation with all the electrons."}, "notes": ["Sites are numbered by element in the order of the structure's list, and are given only where an element's atoms differ by 0.05 e or more.", "A Bader charge is not an oxidation state: in a salt it's usually smaller, and in an alloy it also counts how the atoms share the space.", "Our own script averages the atoms' charges, and gives any maximum of the density on a bond between two like atoms of a non-metal or metalloid to those atoms.", "The values leave out spin–orbit coupling.", "The remaining notes are on the crystal's structure and ground state.", "The gap of a halide in r²SCAN+rVV10 is typically 25 to 35% too narrow, by our tests."], "caution": "The crystal's structure or ground state is in some doubt; see the notes after the results.", "values": {"mean_charges_e": {"Sn": 2.88, "F": -0.72}, "charges_of_unlike_sites_e": {"F1": -0.75, "F2": -0.69}, "mean_basin_volumes_Å3": {"Sn": 9.3, "F": 13.5}}, "structure": {"cell": {"a": 4.062, "c": 7.671}, "sites": [["Sn", "2a", 0, 0, 0], ["F", "4c", 0, 0.5, 0], ["F", "4e", 0, 0, 0.2462]], "relaxed_in": "r²SCAN+rVV10", "starting_structure": "a measured one from the Crystallography Open Database"}, "ground_state": {"method": "r²SCAN+rVV10", "program": "our DFT code", "energy_above_hull_meV_per_atom": 0, "magnetic_order": "none"}, "notes_on_the_results": {"notes": ["The remaining notes are on the crystal's structure and ground state.", "Learned potentials relaxed some other structures of this formula and put them higher, and DFT didn't calculate them, so one may still be lower."]}, "run_times": {"this_property": ["Our DFT code, r²SCAN+rVV10 single point with Bader charges (5 atoms, 600 k-points): 7 s on 4 vCPUs (Intel Xeon)."]}}